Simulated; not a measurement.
{"formula": "LiMn3S4F2", "space_group": "P-3m1", "property": "magnetocrystalline anisotropy and orbital moments", "method": {"name": "r²SCAN with spin–orbit coupling, in the projected form, by second variation, summed by tetrahedra", "program": "dft", "known_error": "On 20 ferromagnetic metals in our tests, given their measured structures and orders, it had the measured easy direction for 16 and the anisotropy constant within a factor of two for 10, but another order can reverse its sign. r²SCAN has no unique form for spins that can tilt. On 60 random magnets with small cells, in the DFT code but with smearing, older PAW data and coarser k-meshes, the spin–orbit part in its multicollinear form, which we trust less, differed from the projected form's by a median of 21%, and had the other sign for 6. In the projected form, second variation came within 10% of self-consistent runs for 56 of the 58 of those that had both."}, "notes": ["These values belong to the calculated collinear order, which may well not be the real one, and another order would have others.", "The anisotropy is for 0 K, and includes the dipolar energy. We haven't tested the orbital moments against measurements.", "An element's sites are numbered as they come in the structure.", "The remaining notes are on the crystal's structure and ground state.", "Without a U, r²SCAN+rVV10 can turn an insulating sulfide or selenide with moments into a metal, as r²SCAN did GaV₄S₈ in our tests, though most such metals had no gap in HSE06 either.", "r²SCAN+rVV10 can give a metal moments that are too large, or that the real one lacks, and can choose the wrong order."], "caution": "The crystal's structure or ground state is in some doubt; see the notes after the results.", "values": {"anisotropy_constant_MJ_per_m3": -0.35, "anisotropy_energy_meV_per_magnetic_atom": -0.12, "easy_plane_at_right_angles_to": "c", "direction_is_clear_of_the_k_point_error": true, "field_that_turns_it_out_of_the_plane_T": 1.0, "spin_magnetisation_T": 0.88, "orbital_moments_μB": {"spins along c": {"Mn1": 0.003, "S1": 0.003}, "spins along a": {"Mn1": 0.002, "S1": 0.001}}}, "structure": {"cell": {"a": 3.396, "c": 15.837}, "sites": [["Li", "1a", 0, 0, 0], ["Mn", "1b", 0, 0, 0.5], ["Mn", "2c", 0, 0, 0.197], ["S", "2d", "1/3", "2/3", 0.1055], ["S", "2d", "1/3", "2/3", 0.4185], ["F", "2d", "1/3", "2/3", 0.7438]], "relaxed_in": "r²SCAN+rVV10", "starting_structure": "a calculated one, made by putting other elements into a structure from the Materials Project or the Crystallography Open Database and relaxing it with the learned potential PET-OMat"}, "ground_state": {"method": "r²SCAN+rVV10", "program": "dft", "energy_above_hull_meV_per_atom": 176, "magnetic_order": "ferromagnetic", "kind_of_order_is_decided_in_this_method": false}, "notes_on_the_results": {"notes": ["Spin–orbit coupling is added to the collinear state by second variation. In r²SCAN the spin moments within atomic spheres are Mn1 3.05, Mn2 4.01, S1 −0.09, S2 −0.10, F 0.09 μB.", "The spins lie in the plane at right angles to c. Along c they cost 0.115 meV per magnetic atom more, so K = −0.350 MJ/m³, to within about 0.003 from the k-points and how they are summed.", "In meV per magnetic atom, the energy along a less that along c is made of −0.024 from spin–orbit coupling in second variation with smearing, −0.002 from removing the smearing and −0.089 from the dipolar fields between the atoms (without a sample's shape). Half the change in each element's spin–orbit energy is Li +0.000, Mn −0.013, S −0.013, F +0.002. That splits what two elements cause together equally between them, and would add up to the first part if second order were exact.", "Orbital moments are means over a site's atoms, projected on orthogonalised (Löwdin) atomic orbitals, in second variation, and positive where parallel to the atom's spin.", "As a magnet it has no easy axis, and so no magnetic hardness.", "The dipolar part is summed over the spin density of the run without spin–orbit coupling. It leaves out each atom's field on itself, taking an atom to be all the points that lie nearest to it. With touching spheres as the atoms, it would be −0.085 meV per magnetic atom, in place of −0.089.", "In its projected form, r²SCAN sees the spin density only along the direction that is being tested, so a tilt of the spins away from that direction has no exchange field.", "The finest k-mesh has 2,304 points. The directions' energies are summed on it by tetrahedra, which have no smearing but converge more slowly with the k-mesh. The density, the spin and orbital moments and the elements' shares have a Gaussian smearing of 0.1 eV. The PAW data and the cutoff, of 627 eV, are the defaults of the DFT code.", "The remaining notes are on the crystal's structure and ground state.", "The crystal's relaxation moved far from the starting structure.", "The magnetic order is undecided, since the lowest states are too close to rank with confidence.", "The Mn ions lie on a symmetry axis and, by a rough count from the net moment, may have their d level partly filled, and no run started from a Jahn–Teller distortion that alternates from ion to ion. So r²SCAN+rVV10 could have missed a gap that needs such a distortion, or an order of the orbitals or charges."]}, "run_times": {"this_property": ["r²SCAN single point (10 atoms, 288 k-points, spin-polarised): 30 s on 4 vCPUs (Intel Xeon).", "NumPy and SciPy, dipolar sum over the spin density: 8 s on 4 vCPUs (Intel Xeon).", "r²SCAN single point with force-theorem magnetic anisotropy, continued from the converged state, 2 runs (10 atoms, 288 k-points, spin-polarised): 71 s and 3.2 min (2,304-point k-mesh for the non-self-consistent bands) on 4 vCPUs (Intel Xeon).", "Together these used 20 vCPU-minutes."]}}